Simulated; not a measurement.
{"material": "amorphous Mg₀.₈Si₀.₂O₁.₂ on 4H-SiC", "family": "amorphous insulators on GaN and silicon carbide", "design": {"channel": "4H-SiC", "host": "Mg", "guest": "Si", "share": 0.2, "nitrogen": 0}, "what": "one periodic stack of amorphous Mg₀.₈Si₀.₂O₁.₂ and 4H-SiC(0001), with two interfaces", "formula": "Mg44C120H24O78Si131", "method": "Quenched from the melt with the learned potential PET-MAD, and partly relaxed in r²SCAN with the channel's inner planes held. The barriers use this stack's line-up, HSE06 edges for the channel, and dielectric-dependent PBE0 edges for the vibrating glass. The channel is two mirrored halves, whose backs are capped with hydrogen and face each other across a gap.", "check_against_measurements": {"summary": "Barriers for holes were compared with 18 photoemission values from three groups, mostly of simple oxides on GaN. A change of insulator within one group's values was 0.63 eV off, against 1.03 eV for predicting no change, but among the metal oxides alone it was hardly better than predicting no change. Barriers for electrons failed the same check (1.6 eV off, no better than no change), and oxynitrides, the interface's own dipole and the other properties are unchecked.", "properties": {"barrier for holes": {"bar": "missed, with an error in a change of 0.63 eV, where 0.5 was allowed and predicting no change gives 1.03", "least_change_taken_as_resolved": "0.65 eV"}}, "failed": {"barrier for electrons": "an error in a change of 1.63 eV, against a bar of 0.50 and 1.60 for predicting no change"}}, "known_limit": "Against 12 measured cases on GaN and SiC, ten of this method's conduction edges were within about 0.8 eV, as often high as low. MgO's was about 3 eV too low, and that of an oxide of Al and Ti 1.5 eV too high. So a change in the barrier for electrons between insulators was no better than predicting none.", "caveats": ["By our own rule, a cell is partly crystallised if its cations' strongest Bragg peak is over half a perfect crystal's. Glassy ones have 0.15 to 0.4 of it, and some lie between.", "The hybrid's gaps of these glasses can miss those of real films by about 2 eV either way. Silica's is 9.9 eV against a measured 8.9 (Afanas'ev and Stesmans, 2000), and MgO's barriers on GaN are 2.3 eV for holes and 0.1 for electrons, against a measured 1.2 and 2.8 (Supardan and colleagues, 2019)."], "why_null": "On GaN, this method put the conduction edge about 3 eV too low for MgO, and 1.5 eV too high for an oxide of Al and Ti, so it gives no barrier for electrons for insulators like those.", "quench_ps": 13.8, "partly_crystallised": false, "strongest_bragg_peak_of_the_cations": 0.471, "barriers_ev": {"electrons": null, "holes": 3.895}, "r2scan_gap_at_one_k_point_ev": 2.18, "largest_force_left_ev_angstrom": 0.072, "structure_from_learned_potential": {"lattice_angstrom": [[9.228, 5.328, 0.0], [-9.228, 5.328, 0.0], [0.0, 0.0, 45.921]], "sites_fractional": [["Si", 0.0012, 0.5014, 0.5963], ["Si", 0.1687, 0.8355, 0.5971], ["Si", 0.9971, 1.0, 0.5967], ["Si", 0.166, 0.3353, 0.5971], ["Si", 0.335, 0.6693, 0.5971], ["Si", 0.3319, 0.1702, 0.5962], ["Si", 0.5006, 0.5048, 0.5985], ["Si", 0.6676, 0.8382, 0.5973], ["Si", 0.5008, 0.0071, 0.5981], ["Si", 0.6649, 0.335, 0.5971], ["Si", 0.8348, 0.6697, 0.5966], ["Si", 0.834, 0.1682, 0.5983], ["C", 0.1687, 0.6691, 0.5833], ["C", 0.3344, 0.0037, 0.5834], ["C", 0.1648, 0.1678, 0.5833], ["C", 0.3344, 0.503, 0.5834], ["C", 0.5002, 0.8385, 0.5843], ["C", 0.4993, 0.3371, 0.5837], ["C", 0.6667, 0.6697, 0.5838], ["C", 0.8329, 0.0015, 0.583], ["C", 0.6664, 0.1692, 0.5836], ["C", 0.8329, 0.5012, 0.5834], ["C", 0.0019, 0.8349, 0.583], ["C", 1.0, 0.3344, 0.5832], ["Si", 0.1671, 0.667, 0.5421], ["Si", 0.3338, 0.0007, 0.5421], ["Si", 0.1661, 0.1668, 0.5421], ["Si", 0.3336, 0.5006, 0.5423], ["Si", 0.5001, 0.8345, 0.5424], ["Si", 0.4998, 0.3342, 0.5422], ["Si", 0.6664, 0.6671, 0.5424], ["Si", 0.8332, 0.0002, 0.5421], ["Si", 0.6664, 0.1668, 0.5424], ["Si", 0.8331, 0.4999, 0.5421], ["Si", 0.0003, 0.8335, 0.542], ["Si", 0.9998, 0.3332, 0.5422], ["C", 0.1667, 0.5, 0.5283], ["C", 0.3333, 0.8333, 0.5283], ["C", 0.1667, 1.0, 0.5283], ["C", 0.3333, 0.3333, 0.5283], ["C", 0.5, 0.6667, 0.5283], ["C", 0.5, 0.1667, 0.5283], ["C", 0.6667, 0.5, 0.5283], ["C", 0.8333, 0.8333, 0.5283], ["C", 0.6667, 1.0, 0.5283], ["C", 0.8333, 0.3333, 0.5283], ["C", 0.0, 0.6667, 0.5283], ["C", 0.0, 0.1667, 0.5283], ["Si", 0.1667, 0.5, 0.4871], ["Si", 0.3333, 0.8333, 0.4871], ["Si", 0.1667, 1.0, 0.4871], ["Si", 0.3333, 0.3333, 0.4871], ["Si", 0.5, 0.6667, 0.4871], ["Si", 0.5, 0.1667, 0.4871], ["Si", 0.6667, 0.5, 0.4871], ["Si", 0.8333, 0.8333, 0.4871], ["Si", 0.6667, 1.0, 0.4871], ["Si", 0.8333, 0.3333, 0.4871], ["Si", 0.0, 0.6667, 0.4871], ["Si", 0.0, 0.1667, 0.4871], ["C", 0.1667, 0.6667, 0.4734], ["C", 0.3333, 0.0, 0.4734], ["C", 0.1667, 0.1667, 0.4734], ["C", 0.3333, 0.5, 0.4734], ["C", 0.5, 0.8333, 0.4734], ["C", 0.5, 0.3333, 0.4734], ["C", 0.6667, 0.6667, 0.4734], ["C", 0.8333, 0.0, 0.4734], ["C", 0.6667, 0.1667, 0.4734], ["C", 0.8333, 0.5, 0.4734], ["C", 0.0, 0.8333, 0.4734], ["C", 0.0, 0.3333, 0.4734], ["Si", 0.1667, 0.6667, 0.4323], ["Si", 0.3333, 0.0, 0.4323], ["Si", 0.1667, 0.1667, 0.4323], ["Si", 0.3333, 0.5, 0.4323], ["Si", 0.5, 0.8333, 0.4323], ["Si", 0.5, 0.3333, 0.4323], ["Si", 0.6667, 0.6667, 0.4323], ["Si", 0.8333, 0.0, 0.4323], ["Si", 0.6667, 0.1667, 0.4323], ["Si", 0.8333, 0.5, 0.4323], ["Si", 0.0, 0.8333, 0.4323], ["Si", 0.0, 0.3333, 0.4323], ["C", 1.0, 0.5, 0.4187], ["C", 0.1667, 0.8333, 0.4187], ["C", 0.0, 0.0, 0.4187], ["C", 0.1667, 0.3333, 0.4187], ["C", 0.3333, 0.6667, 0.4187], ["C", 0.3333, 0.1667, 0.4187], ["C", 0.5, 0.5, 0.4187], ["C", 0.6667, 0.8333, 0.4187], ["C", 0.5, 1.0, 0.4187], ["C", 0.6667, 0.3333, 0.4187], ["C", 0.8333, 0.6667, 0.4187], ["C", 0.8333, 0.1667, 0.4187], ["Si", 1.0, 0.5, 0.3774], ["Si", 0.1667, 0.8333, 0.3774], ["Si", 0.0, 0.0, 0.3774], ["Si", 0.1667, 0.3333, 0.3774], ["Si", 0.3333, 0.6667, 0.3774], ["Si", 0.3333, 0.1667, 0.3774], ["Si", 0.5, 0.5, 0.3774], ["Si", 0.6667, 0.8333, 0.3774], ["Si", 0.5, 1.0, 0.3774], ["Si", 0.6667, 0.3333, 0.3774], ["Si", 0.8333, 0.6667, 0.3774], ["Si", 0.8333, 0.1667, 0.3774], ["C", 0.1667, 0.6667, 0.3637], ["C", 0.3333, 0.0, 0.3637], ["C", 0.1667, 0.1667, 0.3637], ["C", 0.3333, 0.5, 0.3637], ["C", 0.5, 0.8333, 0.3637], ["C", 0.5, 0.3333, 0.3637], ["C", 0.6667, 0.6667, 0.3637], ["C", 0.8333, 0.0, 0.3637], ["C", 0.6667, 0.1667, 0.3637], ["C", 0.8333, 0.5, 0.3637], ["C", 0.0, 0.8333, 0.3637], ["C", 0.0, 0.3333, 0.3637], ["H", 0.1667, 0.6667, 0.3404], ["H", 0.3333, 0.0, 0.3404], ["H", 0.1667, 0.1667, 0.3404], ["H", 0.3333, 0.5, 0.3404], ["H", 0.5, 0.8333, 0.3404], ["H", 0.5, 0.3333, 0.3404], ["H", 0.6667, 0.6667, 0.3404], ["H", 0.8333, 0.0, 0.3404], ["H", 0.6667, 0.1667, 0.3404], ["H", 0.8333, 0.5, 0.3404], ["H", 0.0, 0.8333, 0.3404], ["H", 0.0, 0.3333, 0.3404], ["Si", 0.0027, 0.5054, 0.9999], ["Si", 0.1687, 0.8371, 0.0], ["Si", 0.0005, 0.0034, 0.9989], ["Si", 0.1689, 0.3362, 0.9985], ["Si", 0.3341, 0.6687, 0.9991], ["Si", 0.3342, 0.1682, 0.9999], ["Si", 0.5023, 0.5024, 0.0006], ["Si", 0.6672, 0.8357, 0.9989], ["Si", 0.5025, 0.0024, 0.9995], ["Si", 0.669, 0.3344, 0.0005], ["Si", 0.8349, 0.6697, 0.0008], ["Si", 0.8357, 0.1689, 0.9991], ["C", 0.1691, 0.6707, 0.0136], ["C", 0.3358, 0.002, 0.0135], ["C", 0.1669, 0.1696, 0.0129], ["C", 0.3334, 0.5016, 0.0129], ["C", 0.5002, 0.8345, 0.0131], ["C", 0.5013, 0.3344, 0.0138], ["C", 0.6681, 0.6702, 0.0138], ["C", 0.8345, 0.0023, 0.013], ["C", 0.6692, 0.1673, 0.0133], ["C", 0.8351, 0.5023, 0.014], ["C", 0.0024, 0.8378, 0.0133], ["C", 0.002, 0.3358, 0.0126], ["Si", 0.1673, 0.6675, 0.0547], ["Si", 0.3339, 0.0002, 0.0547], ["Si", 0.1665, 0.1673, 0.0544], ["Si", 0.3329, 0.5001, 0.0545], ["Si", 0.4999, 0.8334, 0.0545], ["Si", 0.5002, 0.3334, 0.0548], ["Si", 0.6668, 0.6675, 0.0548], ["Si", 0.8335, 0.0004, 0.0544], ["Si", 0.6672, 0.1665, 0.0547], ["Si", 0.8336, 0.5003, 0.0549], ["Si", 0.0005, 0.8344, 0.0547], ["Si", 0.0004, 0.3335, 0.0544], ["C", 0.1667, 0.5, 0.0684], ["C", 0.3333, 0.8333, 0.0684], ["C", 0.1667, 1.0, 0.0684], ["C", 0.3333, 0.3333, 0.0684], ["C", 0.5, 0.6667, 0.0684], ["C", 0.5, 0.1667, 0.0684], ["C", 0.6667, 0.5, 0.0684], ["C", 0.8333, 0.8333, 0.0684], ["C", 0.6667, 1.0, 0.0684], ["C", 0.8333, 0.3333, 0.0684], ["C", 0.0, 0.6667, 0.0684], ["C", 0.0, 0.1667, 0.0684], ["Si", 0.1667, 0.5, 0.1097], ["Si", 0.3333, 0.8333, 0.1097], ["Si", 0.1667, 1.0, 0.1097], ["Si", 0.3333, 0.3333, 0.1097], ["Si", 0.5, 0.6667, 0.1097], ["Si", 0.5, 0.1667, 0.1097], ["Si", 0.6667, 0.5, 0.1097], ["Si", 0.8333, 0.8333, 0.1097], ["Si", 0.6667, 1.0, 0.1097], ["Si", 0.8333, 0.3333, 0.1097], ["Si", 0.0, 0.6667, 0.1097], ["Si", 0.0, 0.1667, 0.1097], ["C", 0.1667, 0.6667, 0.1234], ["C", 0.3333, 0.0, 0.1234], ["C", 0.1667, 0.1667, 0.1234], ["C", 0.3333, 0.5, 0.1234], ["C", 0.5, 0.8333, 0.1234], ["C", 0.5, 0.3333, 0.1234], ["C", 0.6667, 0.6667, 0.1234], ["C", 0.8333, 0.0, 0.1234], ["C", 0.6667, 0.1667, 0.1234], ["C", 0.8333, 0.5, 0.1234], ["C", 0.0, 0.8333, 0.1234], ["C", 0.0, 0.3333, 0.1234], ["Si", 0.1667, 0.6667, 0.1645], ["Si", 0.3333, 0.0, 0.1645], ["Si", 0.1667, 0.1667, 0.1645], ["Si", 0.3333, 0.5, 0.1645], ["Si", 0.5, 0.8333, 0.1645], ["Si", 0.5, 0.3333, 0.1645], ["Si", 0.6667, 0.6667, 0.1645], ["Si", 0.8333, 0.0, 0.1645], ["Si", 0.6667, 0.1667, 0.1645], ["Si", 0.8333, 0.5, 0.1645], ["Si", 0.0, 0.8333, 0.1645], ["Si", 0.0, 0.3333, 0.1645], ["C", 1.0, 0.5, 0.1781], ["C", 0.1667, 0.8333, 0.1781], ["C", 0.0, 0.0, 0.1781], ["C", 0.1667, 0.3333, 0.1781], ["C", 0.3333, 0.6667, 0.1781], ["C", 0.3333, 0.1667, 0.1781], ["C", 0.5, 0.5, 0.1781], ["C", 0.6667, 0.8333, 0.1781], ["C", 0.5, 1.0, 0.1781], ["C", 0.6667, 0.3333, 0.1781], ["C", 0.8333, 0.6667, 0.1781], ["C", 0.8333, 0.1667, 0.1781], ["Si", 1.0, 0.5, 0.2193], ["Si", 0.1667, 0.8333, 0.2193], ["Si", 0.0, 0.0, 0.2193], ["Si", 0.1667, 0.3333, 0.2193], ["Si", 0.3333, 0.6667, 0.2193], ["Si", 0.3333, 0.1667, 0.2193], ["Si", 0.5, 0.5, 0.2193], ["Si", 0.6667, 0.8333, 0.2193], ["Si", 0.5, 1.0, 0.2193], ["Si", 0.6667, 0.3333, 0.2193], ["Si", 0.8333, 0.6667, 0.2193], ["Si", 0.8333, 0.1667, 0.2193], ["C", 0.1667, 0.6667, 0.2331], ["C", 0.3333, 0.0, 0.2331], ["C", 0.1667, 0.1667, 0.2331], ["C", 0.3333, 0.5, 0.2331], ["C", 0.5, 0.8333, 0.2331], ["C", 0.5, 0.3333, 0.2331], ["C", 0.6667, 0.6667, 0.2331], ["C", 0.8333, 0.0, 0.2331], ["C", 0.6667, 0.1667, 0.2331], ["C", 0.8333, 0.5, 0.2331], ["C", 0.0, 0.8333, 0.2331], ["C", 0.0, 0.3333, 0.2331], ["H", 0.1667, 0.6667, 0.2564], ["H", 0.3333, 0.0, 0.2564], ["H", 0.1667, 0.1667, 0.2564], ["H", 0.3333, 0.5, 0.2564], ["H", 0.5, 0.8333, 0.2564], ["H", 0.5, 0.3333, 0.2564], ["H", 0.6667, 0.6667, 0.2564], ["H", 0.8333, 0.0, 0.2564], ["H", 0.6667, 0.1667, 0.2564], ["H", 0.8333, 0.5, 0.2564], ["H", 0.0, 0.8333, 0.2564], ["H", 0.0, 0.3333, 0.2564], ["O", 0.8234, 0.2132, 0.8454], ["O", 0.114, 0.6639, 0.7629], ["O", 0.9544, 0.2205, 0.7742], ["O", 0.9202, 0.717, 0.737], ["O", 0.902, 0.5052, 0.8649], ["O", 0.2233, 0.7415, 0.692], ["Mg", 0.1587, 0.5009, 0.652], ["O", 0.0171, 0.5145, 0.9645], ["O", 0.6742, 0.3358, 0.9651], ["O", 0.7333, 0.2161, 0.688], ["Mg", 0.668, 0.8484, 0.7136], ["O", 0.3536, 0.0322, 0.8617], ["O", 0.4778, 0.3229, 0.8652], ["O", 0.0038, 0.5067, 0.6319], ["Mg", 0.1924, 0.8725, 0.8874], ["Mg", 0.3336, 0.8296, 0.6557], ["Mg", 0.9876, 0.9201, 0.7309], ["Si", 0.4145, 0.1849, 0.8436], ["Mg", 0.3197, 0.6707, 0.8874], ["O", 0.3367, 0.6715, 0.6337], ["O", 0.2828, 0.1815, 0.8244], ["O", 0.841, 0.1737, 0.9624], ["Mg", 0.0632, 0.4373, 0.7643], ["O", 0.1838, 0.8467, 0.6328], ["O", 0.1318, 0.5249, 0.9052], ["Mg", 0.7654, 0.3701, 0.8353], ["O", 0.5626, 0.2714, 0.7656], ["Mg", 0.0764, 0.966, 0.8161], ["O", 0.9487, 0.7479, 0.8122], ["O", 0.5395, 0.8725, 0.6841], ["O", 0.6255, 0.4871, 0.9078], ["O", 0.5085, 0.5042, 0.9653], ["Mg", 0.3664, 0.0998, 0.763], ["Si", 0.221, 0.1264, 0.7053], ["O", 0.583, 0.4969, 0.7348], ["O", 0.2136, 0.4587, 0.7367], ["O", 0.6763, 0.7445, 0.855], ["Si", 0.8502, 0.0473, 0.7736], ["O", 0.8674, 0.3476, 0.9115], ["O", 0.5574, 0.1946, 0.827], ["O", 0.5047, 0.1882, 0.9121], ["Mg", 0.9856, 0.8164, 0.9419], ["Mg", 0.3004, 0.3676, 0.8113], ["Si", 0.5723, 0.431, 0.7675], ["O", 0.5838, 0.7616, 0.8062], ["Mg", 0.5207, 0.8412, 0.7754], ["O", 0.1737, 0.3436, 0.6326], ["O", 0.3844, 0.6211, 0.8493], ["Mg", 0.9088, 0.6164, 0.7781], ["Mg", 0.5139, 0.6809, 0.659], ["O", 0.5017, 0.7441, 0.7398], ["O", 0.5054, 0.0067, 0.9632], ["Si", 0.9714, 0.5124, 0.8975], ["O", 0.4972, 0.0161, 0.6354], ["Mg", 0.5061, 0.0167, 0.8892], ["Mg", 0.0045, 0.3529, 0.9438], ["O", 0.8643, 0.511, 0.6912], ["O", 0.4947, 0.5089, 0.6344], ["O", 0.9014, 0.9729, 0.7986], ["O", 0.9922, 0.9867, 0.6323], ["Mg", 0.3314, 0.3449, 0.6548], ["Mg", 0.4226, 0.5385, 0.7434], ["Mg", 0.6516, 0.6826, 0.8963], ["Mg", 0.6563, 0.0722, 0.8246], ["Mg", 0.7477, 0.2643, 0.7671], ["Mg", 0.0512, 0.6718, 0.7145], ["O", 0.8749, 0.4112, 0.7974], ["O", 0.1873, 0.7339, 0.8545], ["Mg", 0.503, 0.8338, 0.9394], ["O", 0.5283, 0.904, 0.8484], ["O", 0.1576, 0.2376, 0.7008], ["O", 0.3156, 0.4977, 0.6823], ["O", 0.3721, 0.9139, 0.7513], ["O", 0.0089, 0.6723, 0.9109], ["Mg", 0.3927, 0.8114, 0.7153], ["O", 0.3225, 0.1558, 0.9647], ["O", 0.8486, 0.8411, 0.9109], ["O", 0.3703, 0.1938, 0.6872], ["O", 0.6912, 0.0446, 0.7825], ["O", 0.2344, 0.939, 0.794], ["Mg", 0.3435, 0.0127, 0.9424], ["Mg", 0.8266, 0.8252, 0.652], ["Mg", 0.3682, 0.5028, 0.9384], ["O", 0.9968, 0.0046, 0.9626], ["O", 0.1701, 0.3375, 0.9614], ["O", 0.4187, 0.4163, 0.778], ["Mg", 0.9628, 0.2969, 0.8142], ["O", 0.1334, 0.985, 0.9141], ["Mg", 0.6758, 0.1908, 0.9391], ["O", 0.8287, 0.1607, 0.6328], ["Si", 0.2482, 0.8134, 0.7751], ["O", 0.6668, 0.8392, 0.6333], ["O", 0.1684, 0.839, 0.9636], ["Mg", 0.17, 0.6781, 0.9414], ["O", 0.8853, 0.3787, 0.7363], ["O", 0.7182, 0.7372, 0.6877], ["O", 0.3413, 0.3237, 0.9147], ["O", 0.4741, 0.6746, 0.9114], ["O", 0.6654, 0.8472, 0.9635], ["O", 0.9841, 0.1126, 0.8988], ["Mg", 0.5018, 0.1912, 0.6556], ["Si", 0.8663, 0.3598, 0.7009], ["Mg", 0.1561, 0.9942, 0.6507], ["O", 0.3284, 0.1721, 0.6327], ["Mg", 0.7607, 0.7442, 0.81], ["O", 0.8329, 0.9678, 0.7422], ["Mg", 0.9847, 0.7021, 0.85], ["O", 0.835, 0.6691, 0.9654], ["O", 0.7002, 0.5454, 0.7887], ["Mg", 0.8446, 0.1749, 0.8864], ["Mg", 0.3364, 0.8947, 0.8317], ["O", 0.0284, 0.909, 0.8629], ["O", 0.3346, 0.7699, 0.7992], ["Si", 0.4837, 0.3273, 0.9016], ["O", 0.1608, 0.4305, 0.8074], ["Mg", 0.6747, 0.5018, 0.9484], ["Mg", 0.8362, 0.5028, 0.6482], ["Si", 0.1802, 0.3987, 0.7039], ["Mg", 0.2231, 0.607, 0.827], ["O", 0.0353, 0.397, 0.6902], ["Mg", 0.8202, 0.9922, 0.9389], ["O", 0.093, 0.973, 0.6917], ["O", 0.3395, 0.8559, 0.9119], ["Si", 0.5438, 0.7553, 0.8405], ["O", 0.6766, 0.0386, 0.9112], ["O", 0.661, 0.3386, 0.633], ["O", 0.8374, 0.6701, 0.6323], ["O", 0.2092, 0.0861, 0.7398], ["Mg", 0.7519, 0.6035, 0.7107], ["Si", 0.9937, 0.9657, 0.8937], ["Mg", 0.6763, 0.0429, 0.6587], ["Mg", 0.1822, 0.1718, 0.9395], ["O", 0.3333, 0.6684, 0.9628]]}, "structure_after_r2scan": {"lattice_angstrom": [[9.228, 5.328, 0.0], [-9.228, 5.328, 0.0], [0.0, 0.0, 45.921]], "sites_fractional": [["Si", 0.9997, 0.4988, 0.5962], ["Si", 0.1658, 0.8334, 0.5968], ["Si", 0.9957, 0.9979, 0.5967], ["Si", 0.1639, 0.3318, 0.5969], ["Si", 0.3307, 0.6652, 0.5965], ["Si", 0.3312, 0.1677, 0.5956], ["Si", 0.4987, 0.5018, 0.5981], ["Si", 0.6669, 0.835, 0.5973], ["Si", 0.4978, 0.0024, 0.5982], ["Si", 0.663, 0.3321, 0.5971], ["Si", 0.8329, 0.6666, 0.5967], ["Si", 0.8313, 0.1652, 0.5984], ["C", 0.1661, 0.6671, 0.5831], ["C", 0.3328, 0.0008, 0.5833], ["C", 0.1636, 0.1652, 0.5832], ["C", 0.3323, 0.5001, 0.5833], ["C", 0.4986, 0.8347, 0.5846], ["C", 0.4984, 0.3352, 0.5835], ["C", 0.6655, 0.6672, 0.5838], ["C", 0.8314, 0.9994, 0.5831], ["C", 0.664, 0.1661, 0.5839], ["C", 0.8315, 0.4987, 0.5835], ["C", 0.9993, 0.8325, 0.583], ["C", 0.998, 0.3317, 0.5833], ["Si", 0.1666, 0.6666, 0.542], ["Si", 0.3336, 0.0002, 0.542], ["Si", 0.1657, 0.1663, 0.542], ["Si", 0.3332, 0.5, 0.5422], ["Si", 0.5, 0.834, 0.5425], ["Si", 0.4998, 0.334, 0.5421], ["Si", 0.6663, 0.6667, 0.5423], ["Si", 0.833, 0.9998, 0.5422], ["Si", 0.666, 0.1663, 0.5425], ["Si", 0.8328, 0.4995, 0.5421], ["Si", 0.9999, 0.8331, 0.542], ["Si", 0.9994, 0.3326, 0.5423], ["C", 0.1667, 0.5, 0.5283], ["C", 0.3333, 0.8333, 0.5283], ["C", 0.1667, 1.0, 0.5283], ["C", 0.3333, 0.3333, 0.5283], ["C", 0.5, 0.6667, 0.5283], ["C", 0.5, 0.1667, 0.5283], ["C", 0.6667, 0.5, 0.5283], ["C", 0.8333, 0.8333, 0.5283], ["C", 0.6667, 1.0, 0.5283], ["C", 0.8333, 0.3333, 0.5283], ["C", 0.0, 0.6667, 0.5283], ["C", 0.0, 0.1667, 0.5283], ["Si", 0.1667, 0.5, 0.4871], ["Si", 0.3333, 0.8333, 0.4871], ["Si", 0.1667, 1.0, 0.4871], ["Si", 0.3333, 0.3333, 0.4871], ["Si", 0.5, 0.6667, 0.4871], ["Si", 0.5, 0.1667, 0.4871], ["Si", 0.6667, 0.5, 0.4871], ["Si", 0.8333, 0.8333, 0.4871], ["Si", 0.6667, 1.0, 0.4871], ["Si", 0.8333, 0.3333, 0.4871], ["Si", 0.0, 0.6667, 0.4871], ["Si", 0.0, 0.1667, 0.4871], ["C", 0.1667, 0.6667, 0.4734], ["C", 0.3333, 0.0, 0.4734], ["C", 0.1667, 0.1667, 0.4734], ["C", 0.3333, 0.5, 0.4734], ["C", 0.5, 0.8333, 0.4734], ["C", 0.5, 0.3333, 0.4734], ["C", 0.6667, 0.6667, 0.4734], ["C", 0.8333, 0.0, 0.4734], ["C", 0.6667, 0.1667, 0.4734], ["C", 0.8333, 0.5, 0.4734], ["C", 0.0, 0.8333, 0.4734], ["C", 0.0, 0.3333, 0.4734], ["Si", 0.1667, 0.6667, 0.4323], ["Si", 0.3333, 0.0, 0.4323], ["Si", 0.1667, 0.1667, 0.4323], ["Si", 0.3333, 0.5, 0.4323], ["Si", 0.5, 0.8333, 0.4323], ["Si", 0.5, 0.3333, 0.4323], ["Si", 0.6667, 0.6667, 0.4323], ["Si", 0.8333, 0.0, 0.4323], ["Si", 0.6667, 0.1667, 0.4323], ["Si", 0.8333, 0.5, 0.4323], ["Si", 0.0, 0.8333, 0.4323], ["Si", 0.0, 0.3333, 0.4323], ["C", 1.0, 0.5, 0.4187], ["C", 0.1667, 0.8333, 0.4187], ["C", 0.0, 0.0, 0.4187], ["C", 0.1667, 0.3333, 0.4187], ["C", 0.3333, 0.6667, 0.4187], ["C", 0.3333, 0.1667, 0.4187], ["C", 0.5, 0.5, 0.4187], ["C", 0.6667, 0.8333, 0.4187], ["C", 0.5, 1.0, 0.4187], ["C", 0.6667, 0.3333, 0.4187], ["C", 0.8333, 0.6667, 0.4187], ["C", 0.8333, 0.1667, 0.4187], ["Si", 1.0, 0.5, 0.3774], ["Si", 0.1667, 0.8333, 0.3774], ["Si", 0.0, 0.0, 0.3774], ["Si", 0.1667, 0.3333, 0.3774], ["Si", 0.3333, 0.6667, 0.3774], ["Si", 0.3333, 0.1667, 0.3774], ["Si", 0.5, 0.5, 0.3774], ["Si", 0.6667, 0.8333, 0.3774], ["Si", 0.5, 1.0, 0.3774], ["Si", 0.6667, 0.3333, 0.3774], ["Si", 0.8333, 0.6667, 0.3774], ["Si", 0.8333, 0.1667, 0.3774], ["C", 0.1667, 0.6667, 0.3637], ["C", 0.3333, 0.0, 0.3637], ["C", 0.1667, 0.1667, 0.3637], ["C", 0.3333, 0.5, 0.3637], ["C", 0.5, 0.8333, 0.3637], ["C", 0.5, 0.3333, 0.3637], ["C", 0.6667, 0.6667, 0.3637], ["C", 0.8333, 0.0, 0.3637], ["C", 0.6667, 0.1667, 0.3637], ["C", 0.8333, 0.5, 0.3637], ["C", 0.0, 0.8333, 0.3637], ["C", 0.0, 0.3333, 0.3637], ["H", 0.1667, 0.6667, 0.3404], ["H", 0.3333, 0.0, 0.3404], ["H", 0.1667, 0.1667, 0.3404], ["H", 0.3333, 0.5, 0.3404], ["H", 0.5, 0.8333, 0.3404], ["H", 0.5, 0.3333, 0.3404], ["H", 0.6667, 0.6667, 0.3404], ["H", 0.8333, 0.0, 0.3404], ["H", 0.6667, 0.1667, 0.3404], ["H", 0.8333, 0.5, 0.3404], ["H", 0.0, 0.8333, 0.3404], ["H", 0.0, 0.3333, 0.3404], ["Si", 0.0019, 0.5024, 1.0], ["Si", 0.1681, 0.8334, 0.0001], ["Si", 1.0, 0.0002, 0.9991], ["Si", 0.169, 0.3331, 0.9988], ["Si", 0.3338, 0.6653, 0.9994], ["Si", 0.3337, 0.1649, 0.9998], ["Si", 0.5023, 0.4994, 0.0005], ["Si", 0.6665, 0.8324, 0.9992], ["Si", 0.5016, 0.999, 0.9996], ["Si", 0.6684, 0.3309, 0.0005], ["Si", 0.8338, 0.6661, 0.0007], ["Si", 0.835, 0.1654, 0.9994], ["C", 0.1686, 0.6676, 0.0136], ["C", 0.3351, 0.9991, 0.0135], ["C", 0.1667, 0.1667, 0.0129], ["C", 0.3337, 0.499, 0.0129], ["C", 0.4998, 0.8319, 0.0131], ["C", 0.5008, 0.3315, 0.0137], ["C", 0.6676, 0.6673, 0.0138], ["C", 0.8341, 0.9994, 0.0131], ["C", 0.6685, 0.1645, 0.0133], ["C", 0.8344, 0.4994, 0.0139], ["C", 0.0017, 0.8346, 0.0132], ["C", 0.0017, 0.3333, 0.0126], ["Si", 0.1672, 0.667, 0.0547], ["Si", 0.3337, 0.9996, 0.0547], ["Si", 0.1664, 0.1668, 0.0544], ["Si", 0.333, 0.4996, 0.0545], ["Si", 0.4997, 0.8329, 0.0545], ["Si", 0.5, 0.3328, 0.0547], ["Si", 0.6667, 0.667, 0.0548], ["Si", 0.8334, 0.9998, 0.0545], ["Si", 0.667, 0.166, 0.0547], ["Si", 0.8334, 0.4998, 0.0548], ["Si", 0.0003, 0.8338, 0.0546], ["Si", 0.0003, 0.3331, 0.0544], ["C", 0.1667, 0.5, 0.0684], ["C", 0.3333, 0.8333, 0.0684], ["C", 0.1667, 1.0, 0.0684], ["C", 0.3333, 0.3333, 0.0684], ["C", 0.5, 0.6667, 0.0684], ["C", 0.5, 0.1667, 0.0684], ["C", 0.6667, 0.5, 0.0684], ["C", 0.8333, 0.8333, 0.0684], ["C", 0.6667, 1.0, 0.0684], ["C", 0.8333, 0.3333, 0.0684], ["C", 0.0, 0.6667, 0.0684], ["C", 0.0, 0.1667, 0.0684], ["Si", 0.1667, 0.5, 0.1097], ["Si", 0.3333, 0.8333, 0.1097], ["Si", 0.1667, 1.0, 0.1097], ["Si", 0.3333, 0.3333, 0.1097], ["Si", 0.5, 0.6667, 0.1097], ["Si", 0.5, 0.1667, 0.1097], ["Si", 0.6667, 0.5, 0.1097], ["Si", 0.8333, 0.8333, 0.1097], ["Si", 0.6667, 1.0, 0.1097], ["Si", 0.8333, 0.3333, 0.1097], ["Si", 0.0, 0.6667, 0.1097], ["Si", 0.0, 0.1667, 0.1097], ["C", 0.1667, 0.6667, 0.1234], ["C", 0.3333, 0.0, 0.1234], ["C", 0.1667, 0.1667, 0.1234], ["C", 0.3333, 0.5, 0.1234], ["C", 0.5, 0.8333, 0.1234], ["C", 0.5, 0.3333, 0.1234], ["C", 0.6667, 0.6667, 0.1234], ["C", 0.8333, 0.0, 0.1234], ["C", 0.6667, 0.1667, 0.1234], ["C", 0.8333, 0.5, 0.1234], ["C", 0.0, 0.8333, 0.1234], ["C", 0.0, 0.3333, 0.1234], ["Si", 0.1667, 0.6667, 0.1645], ["Si", 0.3333, 0.0, 0.1645], ["Si", 0.1667, 0.1667, 0.1645], ["Si", 0.3333, 0.5, 0.1645], ["Si", 0.5, 0.8333, 0.1645], ["Si", 0.5, 0.3333, 0.1645], ["Si", 0.6667, 0.6667, 0.1645], ["Si", 0.8333, 0.0, 0.1645], ["Si", 0.6667, 0.1667, 0.1645], ["Si", 0.8333, 0.5, 0.1645], ["Si", 0.0, 0.8333, 0.1645], ["Si", 0.0, 0.3333, 0.1645], ["C", 1.0, 0.5, 0.1781], ["C", 0.1667, 0.8333, 0.1781], ["C", 0.0, 0.0, 0.1781], ["C", 0.1667, 0.3333, 0.1781], ["C", 0.3333, 0.6667, 0.1781], ["C", 0.3333, 0.1667, 0.1781], ["C", 0.5, 0.5, 0.1781], ["C", 0.6667, 0.8333, 0.1781], ["C", 0.5, 1.0, 0.1781], ["C", 0.6667, 0.3333, 0.1781], ["C", 0.8333, 0.6667, 0.1781], ["C", 0.8333, 0.1667, 0.1781], ["Si", 1.0, 0.5, 0.2193], ["Si", 0.1667, 0.8333, 0.2193], ["Si", 0.0, 0.0, 0.2193], ["Si", 0.1667, 0.3333, 0.2193], ["Si", 0.3333, 0.6667, 0.2193], ["Si", 0.3333, 0.1667, 0.2193], ["Si", 0.5, 0.5, 0.2193], ["Si", 0.6667, 0.8333, 0.2193], ["Si", 0.5, 1.0, 0.2193], ["Si", 0.6667, 0.3333, 0.2193], ["Si", 0.8333, 0.6667, 0.2193], ["Si", 0.8333, 0.1667, 0.2193], ["C", 0.1667, 0.6667, 0.2331], ["C", 0.3333, 0.0, 0.2331], ["C", 0.1667, 0.1667, 0.2331], ["C", 0.3333, 0.5, 0.2331], ["C", 0.5, 0.8333, 0.2331], ["C", 0.5, 0.3333, 0.2331], ["C", 0.6667, 0.6667, 0.2331], ["C", 0.8333, 0.0, 0.2331], ["C", 0.6667, 0.1667, 0.2331], ["C", 0.8333, 0.5, 0.2331], ["C", 0.0, 0.8333, 0.2331], ["C", 0.0, 0.3333, 0.2331], ["H", 0.1667, 0.6667, 0.2564], ["H", 0.3333, 0.0, 0.2564], ["H", 0.1667, 0.1667, 0.2564], ["H", 0.3333, 0.5, 0.2564], ["H", 0.5, 0.8333, 0.2564], ["H", 0.5, 0.3333, 0.2564], ["H", 0.6667, 0.6667, 0.2564], ["H", 0.8333, 0.0, 0.2564], ["H", 0.6667, 0.1667, 0.2564], ["H", 0.8333, 0.5, 0.2564], ["H", 0.0, 0.8333, 0.2564], ["H", 0.0, 0.3333, 0.2564], ["O", 0.8209, 0.1883, 0.846], ["O", 0.1091, 0.6373, 0.7634], ["O", 0.9511, 0.1932, 0.7748], ["O", 0.9181, 0.6906, 0.7378], ["O", 0.9045, 0.483, 0.8647], ["O", 0.2127, 0.7113, 0.6916], ["Mg", 0.1507, 0.4885, 0.6529], ["O", 0.0156, 0.5097, 0.9645], ["O", 0.6734, 0.3296, 0.965], ["O", 0.7191, 0.1897, 0.6887], ["Mg", 0.661, 0.8285, 0.7141], ["O", 0.3532, 0.0122, 0.8617], ["O", 0.4737, 0.3033, 0.8651], ["O", 0.0027, 0.5027, 0.6319], ["Mg", 0.1905, 0.8579, 0.8876], ["Mg", 0.3149, 0.8157, 0.6556], ["Mg", 0.9464, 0.8734, 0.722], ["Si", 0.4143, 0.1648, 0.8436], ["Mg", 0.3184, 0.6571, 0.8878], ["O", 0.3265, 0.6636, 0.6333], ["O", 0.2856, 0.1594, 0.8234], ["O", 0.8399, 0.1672, 0.9627], ["Mg", 0.0544, 0.4103, 0.7659], ["O", 0.1772, 0.8437, 0.6326], ["O", 0.1308, 0.5113, 0.9065], ["Mg", 0.7682, 0.347, 0.8353], ["O", 0.5602, 0.2498, 0.7659], ["Mg", 0.0683, 0.9374, 0.8157], ["O", 0.9423, 0.7201, 0.8137], ["O", 0.5327, 0.8441, 0.6839], ["O", 0.6233, 0.4735, 0.9075], ["O", 0.5087, 0.4993, 0.9652], ["Mg", 0.3656, 0.0761, 0.7645], ["Si", 0.2215, 0.1153, 0.7066], ["O", 0.5769, 0.4727, 0.7341], ["O", 0.2037, 0.4412, 0.7369], ["O", 0.672, 0.7209, 0.8553], ["Si", 0.8448, 0.0206, 0.7741], ["O", 0.8656, 0.3343, 0.9121], ["O", 0.5586, 0.1736, 0.8277], ["O", 0.5, 0.1749, 0.9123], ["Mg", 0.9863, 0.8119, 0.9428], ["Mg", 0.2982, 0.3438, 0.8112], ["Si", 0.5676, 0.4082, 0.7671], ["O", 0.5749, 0.7293, 0.8064], ["Mg", 0.515, 0.812, 0.7758], ["O", 0.1709, 0.3369, 0.6324], ["O", 0.3788, 0.5972, 0.8504], ["Mg", 0.9057, 0.5954, 0.7786], ["Mg", 0.4936, 0.6732, 0.6552], ["O", 0.495, 0.7159, 0.7395], ["O", 0.5036, 0.0008, 0.9633], ["Si", 0.9711, 0.4973, 0.8978], ["O", 0.4906, 0.0047, 0.6357], ["Mg", 0.5029, 0.0042, 0.8902], ["Mg", 0.0038, 0.3466, 0.9447], ["O", 0.8526, 0.4852, 0.6912], ["O", 0.4913, 0.5057, 0.6342], ["O", 0.8918, 0.9445, 0.7994], ["O", 0.9911, 0.9844, 0.6323], ["Mg", 0.3295, 0.3369, 0.6542], ["Mg", 0.4124, 0.5097, 0.7432], ["Mg", 0.6501, 0.6711, 0.8971], ["Mg", 0.654, 0.0471, 0.8254], ["Mg", 0.742, 0.24, 0.7678], ["Mg", 0.0463, 0.6395, 0.7167], ["O", 0.875, 0.3846, 0.7976], ["O", 0.1856, 0.7142, 0.8554], ["Mg", 0.502, 0.8251, 0.9398], ["O", 0.524, 0.8783, 0.8482], ["O", 0.1424, 0.2143, 0.7028], ["O", 0.3031, 0.4764, 0.6827], ["O", 0.3671, 0.8851, 0.7515], ["O", 0.0066, 0.6597, 0.9093], ["Mg", 0.382, 0.7777, 0.7152], ["O", 0.321, 0.15, 0.9647], ["O", 0.8492, 0.8313, 0.9112], ["O", 0.3657, 0.1921, 0.6861], ["O", 0.6852, 0.0186, 0.7831], ["O", 0.2295, 0.9114, 0.7946], ["Mg", 0.3414, 0.0065, 0.9426], ["Mg", 0.8298, 0.8213, 0.6525], ["Mg", 0.3658, 0.494, 0.9388], ["O", 0.9966, 0.9997, 0.9626], ["O", 0.1705, 0.3327, 0.9616], ["O", 0.4152, 0.3953, 0.7777], ["Mg", 0.9605, 0.2665, 0.8149], ["O", 0.1344, 0.9746, 0.9143], ["Mg", 0.6734, 0.1805, 0.94], ["O", 0.8214, 0.154, 0.633], ["Si", 0.2436, 0.7868, 0.7756], ["O", 0.666, 0.8325, 0.6338], ["O", 0.1675, 0.8327, 0.9636], ["Mg", 0.1703, 0.6711, 0.9417], ["O", 0.8765, 0.3542, 0.7365], ["O", 0.7729, 0.7594, 0.6932], ["O", 0.3392, 0.314, 0.9143], ["O", 0.4737, 0.6649, 0.9119], ["O", 0.6646, 0.8413, 0.9638], ["O", 0.9848, 0.1013, 0.8987], ["Mg", 0.5023, 0.1846, 0.6555], ["Si", 0.8536, 0.3342, 0.7012], ["Mg", 0.1581, 0.9972, 0.6504], ["O", 0.3299, 0.1694, 0.6319], ["Mg", 0.7545, 0.7167, 0.8106], ["O", 0.8224, 0.9426, 0.7427], ["Mg", 0.9809, 0.683, 0.852], ["O", 0.8334, 0.6635, 0.9652], ["O", 0.6974, 0.5231, 0.7878], ["Mg", 0.8425, 0.1605, 0.8874], ["Mg", 0.3338, 0.8707, 0.8322], ["O", 0.0283, 0.8945, 0.8633], ["O", 0.3284, 0.7418, 0.7997], ["Si", 0.4805, 0.3144, 0.9014], ["O", 0.1568, 0.4049, 0.8084], ["Mg", 0.6742, 0.4948, 0.9483], ["Mg", 0.8355, 0.4972, 0.6482], ["Si", 0.1678, 0.3762, 0.7044], ["Mg", 0.2161, 0.5808, 0.8283], ["O", 0.023, 0.3737, 0.6903], ["Mg", 0.8201, 0.984, 0.9398], ["O", 0.1009, 0.9615, 0.6916], ["O", 0.3371, 0.843, 0.9124], ["Si", 0.5377, 0.7284, 0.8408], ["O", 0.6735, 0.0261, 0.9118], ["O", 0.6587, 0.3351, 0.6331], ["O", 0.8333, 0.6639, 0.6325], ["O", 0.2282, 0.0839, 0.7403], ["Mg", 0.7512, 0.581, 0.7119], ["Si", 0.9946, 0.9544, 0.8939], ["Mg", 0.6687, 0.0233, 0.6578], ["Mg", 0.1812, 0.1654, 0.9398], ["O", 0.3325, 0.6627, 0.9631]]}, "definitions": "The barrier for holes is the channel's valence edge less the insulator's, and that for electrons is the insulator's conduction edge less the channel's. By our own rule, the glass's valence edge passes over one filled level for every 20 anions, which in oxides usually puts it 0.2 to 0.7 eV under the highest, and with nitrogen can put it further. Its conduction edge passes over up to as many empty levels that are spread over fewer than ten atoms.", "run_times": ["r²SCAN and HSE06 on the channel's crystal (8 atoms): 8 s on 16 vCPUs (Intel Xeon).", "melt, quench and vibrations of the glass with PET-MAD, 6 runs (132 atoms): 2,830 to 3,625 s each on 4 vCPUs (AMD EPYC).", "r²SCAN relaxation of the glass in the DFT code, 6 runs (132 atoms): 139 to 285 s each on 16 vCPUs (AMD EPYC, Intel Xeon).", "levels of the glass in the DFT code, once with HSE06 and twice with dielectric-dependent PBE0, 6 runs (132 atoms): 309 to 537 s each on 16 vCPUs (AMD EPYC, Intel Xeon).", "melt and quench of the insulator on the channel with PET-MAD, 10 runs (301 atoms): 630 to 2,177 s each on 16 vCPUs (AMD EPYC, Intel Xeon).", "r²SCAN relaxation of the stack in the DFT code, 10 runs (397 atoms): 172 to 303 s each on 16 vCPUs (AMD EPYC, Intel Xeon)."]}